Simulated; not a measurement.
{"formula": "ZrRuRhGa", "space_group": "F-43m", "property": "optical response and colour of a metal", "method": {"name": "r²SCAN", "program": "dft", "known_error": "In our tests on 21 metals, its reflectance near 633 nm missed the measured one by 4 percentage points in the median, but by 19 to 28 in copper, TiN and AuAl₂, and in an earlier test by 38 in VN."}, "notes": ["The spectrum is that of independent particles, without local fields or spin–orbit coupling. The free electrons' damping isn't calculated, but taken as 0.1 eV. The transitions between bands are smeared by 0.1 eV, and their lifetimes, which would smooth peaks and dips, are left out.", "A reflectance is a flat surface's at normal incidence, and the colour is that of its mirror reflection in daylight. They and ε are means over polarisations. The film is free-standing and has that mean ε, and the sunlight is AM1.5G. The sphere is far smaller than the wavelength, and a value for a range is a mean over photon energy. The dip is the lowest clear local minimum from 390 to 750 nm, and its place is only rough.", "The lowest plasmon is taken as the first energy at which ε₁ rises through zero with an ε₂ under 2, or under 5 if that zero is sharp. The strongest peak of energy loss can lie far higher. Over 8 eV ε₁ often grazes zero, so the plasmon can be many eV wide, and another zero could have counted. Its energy hasn't been tested against measurement."], "values": {"unscreened_plasma_energy_of_free_electrons_eV": 1.56, "lowest_plasmon_eV": 15.0, "interband_onset_eV": null, "reflectance_percent": {"450 nm": 41, "550 nm": 46, "633 nm": 53, "650 nm": 53}, "permittivity_at_633_nm": {"ε1": 9.1, "ε2": 24}, "dip_in_reflectance": {"wavelength_nm": 460, "reflectance_percent": 40}, "interband_ε2": {"0.5 eV": 33, "0.75 eV": 29, "1 eV": 30, "1.25 eV": 27, "1.5 eV": 26, "2 eV": 24, "3 eV": 18, "5 eV": 14}, "colour_CIELAB": {"L*": 75, "a*": 4, "b*": 6, "C*": 7}, "sunlight_absorbed_by_an_opaque_piece_percent": 48, "daylight_through_a_10_nm_film_percent": 24, "absorption_of_a_small_sphere_in_water_um2_per_um3": {"400 to 700 nm": 9.2, "700 to 1350 nm": 3.4}, "mean_interband_ε2_from_800_to_2500_nm": 29}, "structure": {"cell": {"a": 6.264}, "sites": [["Zr", "4a", 0, 0, 0], ["Ru", "4c", 0.25, 0.25, 0.25], ["Rh", "4d", 0.75, 0.75, 0.75], ["Ga", "4b", 0.5, 0.5, 0.5]], "relaxed_in": "r²SCAN", "starting_structure": "a calculated one from the Open Quantum Materials Database"}, "ground_state": {"method": "r²SCAN", "program": "dft", "energy_above_hull_meV_per_atom": 0, "magnetic_order": "none"}, "notes_on_the_results": {"notes": ["The mean ε₁ first rises through zero at 0.15 eV, but with an ε₂ of 75 that is too damped to count as a plasmon. The lowest zero that is sharp, or has little loss, is the plasmon at 15.00 eV.", "Up to 8 eV, the mean ε₂ of the transitions between bands has a local peak of 24 at 3.3 eV. It is already over 1 at 0.3 eV, the lowest energy that is looked at, so no onset is given. A clear window, in which it stays under 1 just above the plasmon, is looked for only where the plasmon lies under 5 eV.", "Between 0.5 and 5 eV, a small sphere of it in water absorbs with its most prominent peak at 2.59 eV, where its cross-section for each volume is 12 μm² per μm³ and ε is 7.9 + 14i. By 5 eV that cross-section has risen further, to 37. The sphere's plasmon needs ε₁ near −3.5 and a small ε₂."]}, "run_times": {"this_property": ["r²SCAN single point with independent-particle optics (4 atoms, 1,024 k-points, 35 empty bands): 2.9 min on 4 vCPUs (AMD EPYC)."]}}